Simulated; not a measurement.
{"formula": "NaPrO2", "space_group": "I4_1/amd", "property": "point defect", "of": {"defect": "Cl on O's site"}, "method": {"name": "r²SCAN supercell at one k-point, searched from several starting structures in PBEsol, corrected for its size, and set against HSE06's band edges", "program": "VASP 6.6.1, with our DFT code for the band edges and the permittivity, and pydefect 0.10.1 for the correction"}, "notes": ["Charges from +1 to −1 were calculated, in a supercell of 64 atoms whose images lie 9.6 Å apart. There, at one mean-value k-point, away from Γ, VASP relaxed ten defect structures with PBEsol, and then, with r²SCAN, the best at each charge that the defect held. A relaxation stops, often at its first step in the second functional, once it is predicted to gain under 4 meV more in the first or 8 meV in the second, and that gain is counted. One that runs out of steps may have up to 50 meV left. The size correction (after Kumagai and Oba) uses a static permittivity of 14 to 27 by axis.", "Aligned by the mean electrostatic potential, HSE06's valence-band top lies 0.74 eV below r²SCAN's, and its conduction-band bottom 0.11 eV above r²SCAN's, whose gap is 3.89 eV with the supercell's settings. The 4f electrons of Pr are held in the core, so any band edge, level or trapping that they would bring is left out. Unless it is said below, a deep level stays put while those edges move, so its depth changes by that edge's shift.", "The competing phases have Pr only as trivalent, so a real phase with another valence could raise the defect's least cost.", "The remaining notes are on the crystal's structure and ground state.", "Pr is calculated as trivalent, with its 4f electrons held in the core, so their moment and levels are left out. Its PAW file is pslibrary's, regenerated with an added f projector that was set by agreement with VASP.", "Pr's filled 4f level can really lie above the anions' bands, and narrow the gap greatly.", "The gap in r²SCAN is usually too narrow, unless a real 4f level lies inside it."], "caution": "Some of these results are doubtful; see the notes after them.", "structure": {"origin_choice": 2, "cell": {"a": 4.784, "c": 11.135}, "sites": [["Na", "4a", 0, 0.75, 0.125], ["Pr", "4b", 0, 0.25, 0.375], ["O", "8e", 0, 0.25, 0.156]], "relaxed_in": "r²SCAN", "starting_structure": "a calculated one from the Materials Project"}, "values": {"host_band_gap_eV": 4.74, "stable_charges": [1, 0], "further_charges_may_be_stable": true, "transition_levels": [{"charges": "+1/0", "above_valence_band_eV": null, "below_conduction_band_eV": null}], "formation_energy_with_fermi_level_at_valence_band_top_eV": {"+1": -1.43, "0": null, "-1": 8.07}, "formation_energy_with_fermi_level_in_mid_gap_eV": 0.94, "growth_for_these_energies": {"favours_the_defect": "most", "chemical_potentials_from_elements_at_0_K_eV": {"Cl": -4.2, "O": -4.78}, "in_equilibrium_with": ["elemental Na", "solid Pr₂O₃ from the Materials Project", "solid NaCl from the Materials Project"]}, "unpaired_electrons": {"+1": 0, "0": 1}}, "ground_state": {"method": "r²SCAN", "program": "our DFT code", "energy_above_hull_meV_per_atom": 0, "magnetic_order_without_4f_moments": "none"}, "notes_on_the_results": {"notes": ["It isn't known whether the defect can turn negative.", "At a charge of +1, it has 3 Na at 2.60 to 2.85 Å and 3 Pr at 2.67 to 2.97 Å, where O had 2 Na at 2.42 Å and 3 Pr at 2.42 Å, and lies 0.4 Å off the site. At a charge of 0 the defect has the localised electron. It is shared by two Pr, which close from 4.24 to 3.99 Å and hold 23% of its orbital each.", "At a charge of −1 it or the atoms near it can rearrange, but the best such structure that was found misses being stable by 0.57 eV where it comes nearest: it has 3 Na at 2.58 to 2.75 Å and 3 Pr at 2.83 to 2.95 Å, where O had 2 Na at 2.42 Å and 3 Pr at 2.42 Å, and lies 0.5 Å off the site, and one O atom has moved 0.8 Å off its site.", "The following capture's numbers are only for information, and aren't settled, since the energy of one of its two charges isn't. At a charge of 0 the defect can capture a hole from the valence-band top, which frees 4.19 eV. The atoms then move, by 4.5 amu^½ Å in mass-weighted distance, and give 1.31 eV to phonons, so the emission peaks at 2.88 eV. Of that relaxation, 0.41 eV is the correction for the cell's size, mostly for the ions' polarisation beyond it. The motion and its forces are only those within the cell. By the forces that set off that motion, the phonons' mean energy is 40 meV, and so the Huang–Rhys factor is 33. That makes the band 0.54 eV wide at half its height in the cold, and 0.67 eV at 300 K. The two states' parabolas cross 1.6 eV up, which is the classical barrier to capture without light. Any error in HSE06's gap passes into these energies.", "At a charge of −1 the extra electrons spread widely from each of the search's usual starting structures that settled in PBEsol, whose conduction band lies too low. So three distorted starting structures were relaxed again at a k-point where that band lies 0.91 eV higher. The lowest structure that kept those electrons localised was relaxed in r²SCAN at the usual k-point, and kept them there too.", "At a charge of 0 the electron is loosely trapped. In our tests such ones came out up to 1.1 eV deeper than in HSE06, so that charge's energy and levels aren't settled.", "These numbers aren't settled, and are only for information. With the Fermi level at the valence-band top, the formation energy came out at 2.76 eV at a charge of 0. A localised carrier's energy is from an orbital of the distorted cell without it, and moves with its band edge from r²SCAN to HSE06. Counted from the valence-band top, the runs put the level (+1/0) at 4.19 eV.", "Cl₂ and O₂ are taken as no richer than at 1000 K and 1 bar, and all else is at 0 K. With the Fermi level less than 1.43 eV above the valence-band top its energy is below zero, so it would form until it had pushed the Fermi level back.", "Only the nearest neighbours are listed, so longer bonds may be left out. HSE06 often makes so wide a gap too narrow, by a few tenths of an eV or, in the widest, by over 2 eV, so levels may lie further from one edge or both than is given, and one just inside the true gap may be missed. The edges' error also passes into the formation energies of charged states, and of those with a shallow or localised carrier.", "The remaining notes are on the crystal's structure and ground state.", "Learned potentials relaxed some other structures of this formula and put them higher, and DFT didn't calculate them, so one may still be lower."], "on_the_method": {"known_error": "Twenty donors' levels were 0.15 eV from measured ones on average, but the seven deeper than 0.1 eV were 0.4 off and the worst 1.4; formation energies were 0.5 eV off for Schottky and Frenkel pairs, nearly all in halides, and a like calculation of neutral oxygen vacancies was 0.8 eV off."}}, "run_times": {"this_property": ["Our DFT code, r²SCAN single point (8 atoms, 75 k-points): 6 s on 4 vCPUs (Intel Xeon).", "Our DFT code, HSE06 single point with band energies (8 atoms, 75 k-points, bands at 2 k-points): 24 s on 16 vCPUs (AMD EPYC).", "Our DFT code, r²SCAN single point with band energies (8 atoms, 147 k-points, bands at 4 k-points): 8 s on 4 vCPUs (Intel Xeon).", "Our DFT code, r²SCAN DFPT Γ-point phonons, permittivity and Born charges with their ground state (8 atoms, 75 k-points, 144-point k-mesh for the field's response in a reduced basis, 384-point k-mesh for the sum of the electric susceptibility): 3.3 min on 4 vCPUs (AMD EPYC).", "pydefect, finite-size charge corrections, 14 runs: 2 to 4 s each on 4 vCPUs (Intel Xeon), summing to 36 s.", "Its runs, timed or not, include those on the perfect crystal, and any on an element, but not those behind its hull of competing phases."]}}